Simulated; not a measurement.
{"formula": "La5Fe2", "space_group": "C2/c", "property": "altermagnetism and spin splitting", "method": {"name": "r²SCAN", "program": "dft", "known_error": "Its classing of a given order agreed with a second analysis for all 137 antiferromagnets in our tests, so it is as sure as the calculated order and structure."}, "notes": ["These values belong to the calculated collinear order, which may well not be the real one, and another order would have others.", "In the calculated order, spins are opposed in all of the Fe–Fe pairs at 4.58 Å and in none at 4.78 Å. The real crystal's pattern can be another.", "The remaining notes are on the crystal's structure and ground state.", "r²SCAN puts the magnetic metals Cr, Fe and Co too low in energy beside many of their compounds, so one that has been made can seem unstable, most of all where that element is among its competing phases.", "r²SCAN can give a metal moments that are too large, or that the real one lacks, and can choose the wrong order."], "structure": {"cell": {"a": 16.714, "b": 6.911, "c": 7.195, "beta": 94.39}, "sites": [["La", "4e", 0, 0.0842, 0.25], ["La", "8f", 0.092, 0.3721, 0.8913], ["La", "8f", 0.2171, 0.068, 0.3323], ["Fe", "8f", 0.1082, 0.2275, 0.5736]], "relaxed_in": "r²SCAN", "starting_structure": "a guess, made by putting other elements into another crystal's structure, and relaxing or resizing it with learned potentials"}, "values": {"is_altermagnet": false, "largest_spin_moment_within_a_sphere_μB": 2.13, "best_other_order_less_best_altermagnet_meV_per_magnetic_atom": -28}, "ground_state": {"method": "r²SCAN", "program": "dft", "energy_above_hull_meV_per_atom": 183, "magnetic_order": "antiferromagnetic"}, "notes_on_the_results": {"notes": ["It isn't an altermagnet, since an inversion takes one spin's atoms to the other's, which makes the two spins' bands the same at every k-point. Of the orders that were searched, the best altermagnet lies 28 meV per Fe higher. That compares the best order of each sort on the structure and k-points of the search's rougher runs, and so leaves out what each gains by relaxing."]}}